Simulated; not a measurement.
{"material": "Rh₂Sn on GaP(001)", "family": "metallic compounds on III–V and II–VI semiconductors", "design": {"semiconductor": "GaP", "face": "(001)", "contact": "Rh2Sn"}, "name": "Rh₂Sn on GaP(001)", "semiconductor": "GaP", "semiconductor_face": "(001)", "contact": "Rh2Sn", "contact_structure": "relaxed from COD 1522864", "contact_space_group": "Pnma", "spin": "none, so any magnetic order is left out", "terminating_element": null, "segregated_element": null, "method": "Periodic cells of alternating semiconductor and contact, each with two interfaces and its own orientation of the contact, which takes the strain. The learned potential PET-MAD chose each cell's endings and arrangement. Our DFT code then relaxed all but the semiconductor's middle in r²SCAN (PAW, 480 eV). A barrier joins r²SCAN's Fermi level to the bulk's HSE06 band edges through the electrostatic potential in that middle, with spin–orbit coupling in the valence edge. It and the interface energy are means of the cell's two interfaces. The interface energy is against the bulk semiconductor and the strained contact, whose strain energy is the learned potential's, at the chemical potentials given, which are in the middle of any range that is left free, and against the pure element for any added atoms. That with no reservoir has each cell at the potentials that favour it least, of those that the two crystals allow. A relaxation has settled once its forces are under 0.12 eV/Å and the next step promises under 0.03 eV, or once they are under 0.35 eV/Å and two steps have gained under 0.03 eV.", "check_against_measurements": {"summary": "This method failed its comparison with measurements on such contacts. Against 47 published barriers of cleanly laid contacts on III–V crystals, nearly all pure metals and two on an antimony-covered face, it was 0.30 eV off (root mean square), and 0.19 eV too low on average. The difference between two contacts on one crystal was 0.22 eV off, which is worse than the 0.17 eV of predicting none, though the difference between two semiconductors under one metal did beat that. These compounds, the ordered alloys and interface energies are unchecked. So these values are this method's, and aren't known to be a real contact's.", "properties": {}}, "notes": ["every interface is clean and at 0 K; the search lets the outer 3 to 4 Å of each crystal mix, which for a reactive metal can take up most or all of the contact, as that may be only 11 Å thick", "the search is short and can miss the lowest arrangement, and the barriers have no image lowering or band bending", "the k-mesh is shifted to leave out the zone's centre, so states at a band's very edge aren't sampled; a negative barrier means that the Fermi level lies in the band, and its size is rough", "VASP supplied the band edges' small steps from the k-mesh to the true extrema, and the spin–orbit shift"], "caution": "Some of these results are doubtful; see the notes after them.", "electron_barrier_eV": 1.31, "hole_barrier_eV": 0.93, "hse06_band_gap_eV": 2.23, "interface_energy_J_per_m2": 0.54, "interface_energy_with_no_reservoir_J_per_m2": 0.89, "values_are": "means over the cells", "cells_without_a_result": 0, "barrier_standard_error_eV": 0.09, "barrier_standard_error_is": "from the difference between a cell's two interfaces", "chemical_potentials_against_the_elements_eV": {"Ga": -0.53, "P": -0.53, "Rh": -0.31, "Sn": -0.62}, "cells": [{"contact_face": "(001)", "contact_strains_percent": [-1.7, -3.3], "area_angstrom2": 89.1, "formula": "Ga54P57Rh48Sn23", "electron_barrier_eV": 1.18, "hole_barrier_eV": 1.05, "interface_energy_J_per_m2": 0.36, "rough_electron_barriers_at_the_semiconductors_upper_and_lower_faces_from_the_field_in_its_middle_eV": [1.34, 1.02], "k_mesh": [6, 2, 1], "largest_force_eV_per_angstrom": 0.094, "relaxation_settled": true, "thickest_mixed_layer_angstrom": 2.5, "contact_atoms": 71, "contact_atoms_over_3.6_angstrom_from_the_semiconductors": 34, "structure_from_the_learned_potential": {"lattice_angstrom": [[3.854, 3.854, 0.0], [-11.561, 11.561, 0.0], [2.221, -2.73, 38.242]], "species": ["Rh", "Rh", "Rh", "Rh", "Sn", "Sn", "Sn", "Sn", "Rh", "Rh", "Rh", "Rh", "Rh", "Rh", "Rh", "Rh", "Sn", "Sn", "Sn", "Sn", "Rh", "P", "P", "P", "P", "Rh", "Rh", "Rh", "Ga", "Ga", "Ga", "Ga", "Ga", "Ga", "P", "P", "P", "P", "P", "P", "Ga", "Ga", "Ga", "Ga", "Ga", "Ga", "P", "P", "P", "P", "P", "P", "Ga", "Ga", "Ga", "Ga", "Ga", "Ga", "P", "P", "P", "P", "P", "P", "Ga", "Ga", "Ga", "Ga", "Ga", "Ga", "P", "P", "P", "P", "P", "P", "Ga", "Ga", "Ga", "Ga", "Ga", "Ga", "P", "P", "P", "P", "P", "P", "Ga", "Ga", "Ga", "Ga", "Ga", "Ga", "P", "P", "P", "P", "P", "P", "Ga", "Ga", "Ga", "Ga", "Ga", "Ga", "P", "P", "P", "P", "P", "P", "Ga", "Ga", "Ga", "Ga", "Ga", "Ga", "P", "P", "P", "P", "P", "P", "Ga", "Ga", "Ga", "Ga", "Ga", "Ga", "Rh", "P", "Rh", "P", "P", "P", "Rh", "Rh", "Sn", "Sn", "Sn", "P", "Rh", "Rh", "Rh", "Rh", "Rh", "Rh", "Rh", "Rh", "Sn", "Sn", "Sn", "Sn", "Rh", "Rh", "Rh", "Rh", "Rh", "Rh", "Rh", "Rh", "Sn", "Sn", "Sn", "Sn", "Rh", "Rh", "Rh", "Rh", "Rh", "Rh", "Rh", "Rh", "Sn", "Sn", "Sn", "Sn", "Rh", "Rh", "Rh", "Rh"], "cartesian_positions_angstrom": [[-5.745, 9.522, -17.21], [-8.515, 12.407, -17.181], [-2.92, 6.57, -17.188], [0.03, 3.684, -17.142], [-3.846, 11.446, -16.964], [1.959, 5.582, -16.867], [-6.652, 14.33, -16.92], [-1.006, 8.434, -16.91], [-5.361, 7.049, -15.784], [-2.47, 4.047, -15.664], [0.581, 1.258, -15.638], [-8.196, 10.064, -15.548], [-6.172, 11.852, -15.597], [2.325, 3.297, -15.486], [-0.561, 5.95, -15.438], [-3.338, 8.851, -15.503], [-3.154, 6.28, -14.505], [-8.369, 12.67, -14.489], [-5.713, 9.478, -14.48], [-0.1, 3.567, -14.357], [-3.729, 11.452, -14.058], [-2.134, 9.828, -13.871], [-5.452, 12.967, -13.802], [3.236, 4.458, -13.835], [0.703, 6.78, -13.805], [-1.452, 7.779, -13.348], [-10.058, 11.17, -13.37], [-1.592, 2.076, -12.396], [-3.826, 11.544, -11.68], [0.31, 4.021, -11.678], [-8.483, 11.517, -11.563], [-3.042, 7.705, -11.544], [0.066, 7.668, -11.445], [-11.465, 11.596, -11.427], [-7.728, 9.619, -10.312], [-3.814, 9.613, -10.313], [-7.834, 13.43, -10.26], [-3.732, 5.831, -10.241], [-0.02, 2.035, -10.232], [0.011, 5.767, -10.116], [-5.774, 9.622, -8.919], [-5.826, 13.423, -8.916], [-5.733, 5.828, -8.904], [-1.906, 1.952, -8.791], [-1.917, 5.777, -8.753], [-9.663, 13.49, -8.793], [-5.786, 11.533, -7.528], [-5.773, 7.723, -7.522], [-9.662, 11.51, -7.524], [-1.91, 7.758, -7.499], [1.935, 3.859, -7.464], [-1.924, 3.855, -7.429], [-7.707, 7.708, -6.141], [-7.719, 11.552, -6.143], [-0.008, 7.713, -6.104], [-3.844, 7.719, -6.134], [0.006, -0.007, -6.112], [0.011, 3.858, -6.102], [-7.708, 9.634, -4.769], [-7.708, 13.488, -4.769], [-3.854, 5.781, -4.769], [-3.854, 9.634, -4.769], [0.0, 1.927, -4.769], [0.0, 5.781, -4.769], [-5.781, 5.781, -3.406], [-5.781, 9.634, -3.406], [1.927, 5.781, -3.406], [-1.927, 5.781, -3.406], [-9.634, 9.634, -3.406], [1.927, 1.927, -3.406], [-5.781, 7.708, -2.044], [-5.781, 11.561, -2.044], [-1.927, 3.854, -2.044], [-1.927, 7.708, -2.044], [-9.634, 11.561, -2.044], [1.927, 3.854, -2.044], [0.0, 7.708, -0.681], [-3.854, 7.708, -0.681], [0.0, 0.0, -0.681], [0.0, 3.854, -0.681], [-3.854, 11.561, -0.681], [-7.708, 11.561, -0.681], [-3.854, 5.781, 0.681], [-3.854, 9.634, 0.681], [0.0, 1.927, 0.681], [0.0, 5.781, 0.681], [-7.708, 9.634, 0.681], [-7.708, 13.488, 0.681], [1.927, 5.781, 2.044], [-1.927, 5.781, 2.044], [-9.634, 9.634, 2.044], [1.927, 1.927, 2.044], [-5.781, 5.781, 2.044], [-5.781, 9.634, 2.044], [-1.927, 3.854, 3.406], [-1.927, 7.708, 3.406], [-9.634, 11.561, 3.406], [1.927, 3.854, 3.406], [-5.781, 7.708, 3.406], [-5.781, 11.561, 3.406], [0.0, 0.0, 4.769], [0.0, 3.854, 4.769], [-3.854, 11.561, 4.769], [-7.708, 11.561, 4.769], [0.0, 7.708, 4.769], [-3.854, 7.708, 4.769], [0.016, 1.919, 6.088], [0.018, 5.793, 6.134], [-7.686, 9.627, 6.155], [-7.765, 13.475, 6.156], [-3.868, 5.792, 6.117], [-3.852, 9.633, 6.145], [-9.655, 9.648, 7.442], [-1.943, 5.814, 7.463], [-1.856, 1.938, 7.469], [-1.92, 9.604, 7.506], [-5.748, 9.605, 7.538], [1.834, 1.956, 7.555], [-1.844, 3.888, 8.757], [-9.75, 11.514, 8.875], [-5.755, 11.582, 8.912], [1.858, 3.918, 8.903], [-5.763, 7.654, 8.931], [-1.861, 7.714, 8.917], [-7.802, 11.916, 10.062], [0.18, 7.177, 10.137], [-7.844, 14.821, 10.166], [-0.066, 4.585, 10.229], [-3.789, 7.474, 10.257], [-7.671, 8.153, 10.317], [-6.052, 10.063, 11.036], [-2.707, 4.736, 11.89], [-8.324, 13.346, 12.036], [1.014, 2.251, 12.21], [-7.638, 11.036, 12.378], [-5.225, 8.506, 12.456], [-3.589, 6.788, 12.565], [-0.644, 3.832, 12.573], [-4.587, 11.499, 12.943], [1.229, 5.707, 13.0], [-1.686, 8.584, 13.024], [-7.213, 14.558, 13.539], [-0.084, 1.319, 13.938], [-8.893, 10.139, 13.984], [-6.074, 7.175, 14.028], [-3.116, 4.265, 14.06], [1.89, 3.262, 14.065], [-6.958, 12.142, 14.213], [-4.1, 9.102, 14.319], [-1.181, 6.176, 14.321], [-0.576, 3.796, 15.4], [-6.475, 9.677, 15.426], [-3.551, 6.69, 15.454], [-9.325, 12.546, 15.511], [-4.494, 11.613, 15.661], [1.364, 5.758, 15.68], [-1.557, 8.662, 15.73], [-7.386, 14.514, 15.805], [0.186, 1.814, 16.944], [-2.632, 4.649, 16.881], [-5.588, 7.609, 16.843], [-8.485, 10.486, 16.924], [2.175, 3.82, 17.256], [-0.652, 6.651, 17.128], [-3.584, 9.605, 17.123], [-6.468, 12.479, 17.198], [-0.195, 4.304, 18.246], [-3.049, 7.212, 18.148], [-5.955, 10.103, 18.178], [-8.839, 12.994, 18.239], [-2.121, 2.377, 18.615], [-4.989, 5.29, 18.524], [-7.881, 8.181, 18.549], [-10.757, 11.059, 18.645], [0.261, 1.86, 19.643], [-2.643, 4.785, 19.578], [-5.494, 7.67, 19.551], [-8.363, 10.54, 19.64], [2.128, 3.689, 19.954], [-0.79, 6.642, 19.863], [-3.648, 9.533, 19.811], [-6.519, 12.389, 19.905]]}, "structure_relaxed_in_r2scan": {"lattice_angstrom": [[3.854, 3.854, 0.0], [-11.561, 11.561, 0.0], [2.219, -2.74, 38.241]], "species": ["Rh", "Rh", "Rh", "Rh", "Sn", "Sn", "Sn", "Sn", "Rh", "Rh", "Rh", "Rh", "Rh", "Rh", "Rh", "Rh", "Sn", "Sn", "Sn", "Sn", "Rh", "P", "P", "P", "P", "Rh", "Rh", "Rh", "Ga", "Ga", "Ga", "Ga", "Ga", "Ga", "P", "P", "P", "P", "P", "P", "Ga", "Ga", "Ga", "Ga", "Ga", "Ga", "P", "P", "P", "P", "P", "P", "Ga", "Ga", "Ga", "Ga", "Ga", "Ga", "P", "P", "P", "P", "P", "P", "Ga", "Ga", "Ga", "Ga", "Ga", "Ga", "P", "P", "P", "P", "P", "P", "Ga", "Ga", "Ga", "Ga", "Ga", "Ga", "P", "P", "P", "P", "P", "P", "Ga", "Ga", "Ga", "Ga", "Ga", "Ga", "P", "P", "P", "P", "P", "P", "Ga", "Ga", "Ga", "Ga", "Ga", "Ga", "P", "P", "P", "P", "P", "P", "Ga", "Ga", "Ga", "Ga", "Ga", "Ga", "P", "P", "P", "P", "P", "P", "Ga", "Ga", "Ga", "Ga", "Ga", "Ga", "Rh", "P", "Rh", "P", "P", "P", "Rh", "Rh", "Sn", "Sn", "Sn", "P", "Rh", "Rh", "Rh", "Rh", "Rh", "Rh", "Rh", "Rh", "Sn", "Sn", "Sn", "Sn", "Rh", "Rh", "Rh", "Rh", "Rh", "Rh", "Rh", "Rh", "Sn", "Sn", "Sn", "Sn", "Rh", "Rh", "Rh", "Rh", "Rh", "Rh", "Rh", "Rh", "Sn", "Sn", "Sn", "Sn", "Rh", "Rh", "Rh", "Rh"], "cartesian_positions_angstrom": [[-5.74, 9.522, -17.229], [-8.49, 12.42, -17.232], [-2.926, 6.583, -17.215], [0.057, 3.704, -17.157], [-3.848, 11.449, -16.996], [1.979, 5.606, -16.848], [-6.632, 14.353, -16.935], [-0.997, 8.431, -16.916], [-5.385, 7.05, -15.857], [-2.429, 4.076, -15.68], [0.604, 1.258, -15.626], [-8.181, 10.061, -15.59], [-6.153, 11.848, -15.66], [2.345, 3.288, -15.516], [-0.572, 6.019, -15.404], [-3.34, 8.839, -15.507], [-3.187, 6.271, -14.515], [-8.349, 12.662, -14.509], [-5.698, 9.485, -14.502], [-0.073, 3.609, -14.372], [-3.697, 11.484, -14.032], [-2.107, 9.838, -13.91], [-5.446, 12.957, -13.849], [3.268, 4.426, -13.837], [0.71, 6.85, -13.789], [-1.512, 7.802, -13.34], [-10.021, 11.134, -13.372], [-1.617, 2.015, -12.398], [-3.814, 11.547, -11.661], [0.319, 4.013, -11.695], [-8.464, 11.544, -11.572], [-3.087, 7.676, -11.546], [0.098, 7.635, -11.477], [-11.456, 11.613, -11.441], [-7.738, 9.639, -10.291], [-3.818, 9.602, -10.291], [-7.82, 13.449, -10.25], [-3.75, 5.793, -10.237], [-0.017, 2.05, -10.235], [-0.021, 5.748, -10.122], [-5.78, 9.628, -8.917], [-5.831, 13.435, -8.905], [-5.735, 5.811, -8.898], [-1.92, 1.946, -8.818], [-1.93, 5.771, -8.759], [-9.659, 13.491, -8.807], [-5.789, 11.537, -7.52], [-5.775, 7.721, -7.521], [-9.664, 11.521, -7.517], [-1.916, 7.747, -7.49], [1.932, 3.861, -7.47], [-1.934, 3.844, -7.434], [-7.708, 7.706, -6.146], [-7.723, 11.554, -6.148], [-0.012, 7.709, -6.109], [-3.85, 7.717, -6.138], [0.002, -0.007, -6.12], [0.006, 3.856, -6.112], [-7.708, 9.634, -4.769], [-7.708, 13.488, -4.769], [-3.854, 5.781, -4.769], [-3.854, 9.634, -4.769], [0.0, 1.927, -4.769], [0.0, 5.781, -4.769], [-5.781, 5.781, -3.406], [-5.781, 9.634, -3.406], [1.927, 5.781, -3.406], [-1.927, 5.781, -3.406], [-9.634, 9.634, -3.406], [1.927, 1.927, -3.406], [-5.781, 7.708, -2.044], [-5.781, 11.561, -2.044], [-1.927, 3.854, -2.044], [-1.927, 7.708, -2.044], [-9.634, 11.561, -2.044], [1.927, 3.854, -2.044], [0.0, 7.708, -0.681], [-3.854, 7.708, -0.681], [0.0, 0.0, -0.681], [0.0, 3.854, -0.681], [-3.854, 11.561, -0.681], [-7.708, 11.561, -0.681], [-3.854, 5.781, 0.681], [-3.854, 9.634, 0.681], [0.0, 1.927, 0.681], [0.0, 5.781, 0.681], [-7.708, 9.634, 0.681], [-7.708, 13.488, 0.681], [1.927, 5.781, 2.044], [-1.927, 5.781, 2.044], [-9.634, 9.634, 2.044], [1.927, 1.927, 2.044], [-5.781, 5.781, 2.044], [-5.781, 9.634, 2.044], [-1.927, 3.854, 3.406], [-1.927, 7.708, 3.406], [-9.634, 11.561, 3.406], [1.927, 3.854, 3.406], [-5.781, 7.708, 3.406], [-5.781, 11.561, 3.406], [0.0, 0.0, 4.769], [0.0, 3.854, 4.769], [-3.854, 11.561, 4.769], [-7.708, 11.561, 4.769], [0.0, 7.708, 4.769], [-3.854, 7.708, 4.769], [0.018, 1.92, 6.087], [0.024, 5.794, 6.13], [-7.682, 9.631, 6.154], [-7.762, 13.48, 6.152], [-3.865, 5.793, 6.114], [-3.858, 9.632, 6.14], [-9.652, 9.657, 7.445], [-1.938, 5.821, 7.46], [-1.854, 1.935, 7.473], [-1.927, 9.603, 7.493], [-5.749, 9.605, 7.554], [1.841, 1.961, 7.556], [-1.827, 3.894, 8.749], [-9.741, 11.522, 8.87], [-5.744, 11.597, 8.906], [1.871, 3.92, 8.915], [-5.766, 7.639, 8.927], [-1.865, 7.723, 8.909], [-7.788, 11.912, 10.064], [0.182, 7.186, 10.1], [-7.821, 14.788, 10.167], [-0.051, 4.587, 10.236], [-3.794, 7.458, 10.259], [-7.684, 8.134, 10.307], [-6.12, 10.018, 11.035], [-2.727, 4.73, 11.871], [-8.402, 13.357, 12.033], [0.951, 2.249, 12.19], [-7.697, 11.02, 12.351], [-5.189, 8.512, 12.453], [-3.565, 6.793, 12.576], [-0.659, 3.84, 12.579], [-4.573, 11.491, 12.945], [1.22, 5.701, 13.042], [-1.691, 8.587, 13.061], [-7.255, 14.54, 13.538], [-0.073, 1.309, 13.979], [-8.931, 10.158, 13.996], [-6.056, 7.179, 14.018], [-3.125, 4.257, 14.044], [1.877, 3.273, 14.057], [-6.954, 12.131, 14.157], [-4.075, 9.094, 14.34], [-1.177, 6.165, 14.374], [-0.57, 3.783, 15.417], [-6.463, 9.691, 15.408], [-3.553, 6.683, 15.464], [-9.316, 12.553, 15.507], [-4.464, 11.616, 15.677], [1.361, 5.762, 15.714], [-1.539, 8.656, 15.756], [-7.392, 14.506, 15.818], [0.19, 1.786, 16.958], [-2.638, 4.636, 16.87], [-5.598, 7.622, 16.841], [-8.481, 10.476, 16.903], [2.184, 3.814, 17.273], [-0.652, 6.642, 17.152], [-3.568, 9.603, 17.125], [-6.458, 12.488, 17.194], [-0.187, 4.288, 18.228], [-3.044, 7.211, 18.132], [-5.945, 10.123, 18.15], [-8.83, 12.986, 18.226], [-2.108, 2.368, 18.635], [-4.984, 5.288, 18.533], [-7.868, 8.194, 18.557], [-10.751, 11.055, 18.661], [0.272, 1.856, 19.643], [-2.636, 4.785, 19.551], [-5.481, 7.663, 19.529], [-8.354, 10.552, 19.628], [2.133, 3.673, 19.958], [-0.787, 6.63, 19.865], [-3.651, 9.527, 19.787], [-6.518, 12.401, 19.898]]}}, {"contact_face": "(010)", "contact_strains_percent": [1.6, -1.7], "area_angstrom2": 89.1, "formula": "Ga48P54Rh65Sn30", "electron_barrier_eV": 1.34, "hole_barrier_eV": 0.89, "interface_energy_J_per_m2": 0.61, "rough_electron_barriers_at_the_semiconductors_upper_and_lower_faces_from_the_field_in_its_middle_eV": [1.43, 1.25], "k_mesh": [6, 2, 1], "largest_force_eV_per_angstrom": 0.092, "relaxation_settled": true, "thickest_mixed_layer_angstrom": 2.0, "contact_atoms": 95, "contact_atoms_over_3.6_angstrom_from_the_semiconductors": 64, "structure_from_the_learned_potential": {"lattice_angstrom": [[3.854, 3.854, 0.0], [-11.561, 11.561, 0.0], [-1.932, 0.28, 39.836]], "species": ["Rh", "Rh", "Rh", "Rh", "Rh", "Sn", "Sn", "Sn", "Rh", "Rh", "Rh", "Sn", "P", "Sn", "Sn", "Sn", "Rh", "Rh", "Rh", "Rh", "Rh", "Rh", "Rh", "Rh", "P", "P", "Rh", "P", "P", "P", "Ga", "Ga", "Ga", "Ga", "Ga", "Ga", "P", "P", "P", "P", "P", "P", "Ga", "Ga", "Ga", "Ga", "Ga", "Ga", "P", "P", "P", "P", "P", "P", "Ga", "Ga", "Ga", "Ga", "Ga", "Ga", "P", "P", "P", "P", "P", "P", "Ga", "Ga", "Ga", "Ga", "Ga", "Ga", "P", "P", "P", "P", "P", "P", "Ga", "Ga", "Ga", "Ga", "Ga", "Ga", "P", "P", "P", "P", "P", "P", "Ga", "Ga", "Ga", "Ga", "Ga", "Ga", "P", "P", "P", "P", "P", "P", "Ga", "Ga", "Ga", "Ga", "Ga", "Ga", "P", "P", "P", "P", "P", "P", "Ga", "Ga", "Ga", "Ga", "Ga", "Ga", "P", "P", "P", "P", "P", "Rh", "Rh", "Rh", "Rh", "Rh", "Rh", "Rh", "Rh", "Sn", "Sn", "Sn", "P", "Rh", "Sn", "Sn", "Sn", "Rh", "Sn", "Rh", "Rh", "Rh", "Rh", "Rh", "Rh", "Rh", "Rh", "Sn", "Sn", "Rh", "Rh", "Rh", "Rh", "Sn", "Sn", "Rh", "Rh", "Rh", "Rh", "Rh", "Rh", "Sn", "Sn", "Rh", "Rh", "Sn", "Sn", "Rh", "Rh", "Rh", "Rh", "Sn", "Sn", "Rh", "Rh", "Rh", "Rh", "Sn", "Sn", "Rh", "Rh", "Rh", "Rh", "Rh", "Rh", "Sn", "Sn", "Rh", "Rh", "Sn", "Sn", "Rh", "Rh"], "cartesian_positions_angstrom": [[-7.921, 13.305, -14.061], [-2.188, 3.489, -14.164], [1.922, 4.16, -14.153], [0.276, 1.943, -14.1], [-2.217, 7.499, -14.002], [-0.498, 5.47, -13.986], [-4.044, 5.335, -13.875], [-9.768, 11.11, -13.834], [-5.217, 7.786, -13.887], [-3.667, 10.02, -13.801], [-7.786, 9.223, -13.753], [-6.133, 11.35, -13.646], [-6.89, 7.689, -12.331], [1.946, 2.324, -12.165], [-1.716, 1.943, -12.145], [-3.557, 8.092, -11.736], [-8.09, 11.67, -11.66], [-11.393, 11.659, -11.654], [-2.446, 5.695, -11.661], [-0.026, 3.96, -11.619], [-0.107, 7.116, -11.656], [-5.419, 5.944, -11.585], [-5.826, 9.587, -11.541], [-5.753, 13.155, -11.531], [-7.667, 13.585, -10.293], [-7.766, 9.889, -10.3], [-7.613, 7.495, -10.298], [-3.922, 4.953, -10.154], [0.035, 1.97, -10.096], [-0.033, 5.555, -10.036], [-5.439, 9.689, -9.058], [-2.167, 9.716, -9.045], [-2.02, 5.714, -8.827], [-9.625, 9.586, -8.803], [-9.547, 13.487, -8.772], [-1.916, 1.895, -8.716], [-5.734, 7.758, -7.611], [-2.032, 7.752, -7.609], [-5.752, 11.499, -7.515], [-9.61, 11.537, -7.478], [-1.96, 3.836, -7.411], [1.954, 3.826, -7.401], [-7.658, 7.726, -6.167], [-7.68, 11.55, -6.122], [-0.086, 7.714, -6.154], [-3.876, 7.706, -6.138], [0.036, 0.001, -6.096], [-0.008, 3.85, -6.096], [-7.708, 9.634, -4.769], [-7.708, 13.488, -4.769], [-3.854, 5.781, -4.769], [-3.854, 9.634, -4.769], [0.0, 1.927, -4.769], [0.0, 5.781, -4.769], [-5.781, 5.781, -3.406], [-5.781, 9.634, -3.406], [1.927, 5.781, -3.406], [-1.927, 5.781, -3.406], [-9.634, 9.634, -3.406], [1.927, 1.927, -3.406], [-5.781, 7.708, -2.044], [-5.781, 11.561, -2.044], [-1.927, 3.854, -2.044], [-1.927, 7.708, -2.044], [-9.634, 11.561, -2.044], [1.927, 3.854, -2.044], [0.0, 7.708, -0.681], [-3.854, 7.708, -0.681], [0.0, 0.0, -0.681], [0.0, 3.854, -0.681], [-3.854, 11.561, -0.681], [-7.708, 11.561, -0.681], [-3.854, 5.781, 0.681], [-3.854, 9.634, 0.681], [0.0, 1.927, 0.681], [0.0, 5.781, 0.681], [-7.708, 9.634, 0.681], [-7.708, 13.488, 0.681], [1.927, 5.781, 2.044], [-1.927, 5.781, 2.044], [-9.634, 9.634, 2.044], [1.927, 1.927, 2.044], [-5.781, 5.781, 2.044], [-5.781, 9.634, 2.044], [-1.927, 3.854, 3.406], [-1.927, 7.708, 3.406], [-9.634, 11.561, 3.406], [1.927, 3.854, 3.406], [-5.781, 7.708, 3.406], [-5.781, 11.561, 3.406], [0.0, 0.0, 4.769], [0.0, 3.854, 4.769], [-3.854, 11.561, 4.769], [-7.708, 11.561, 4.769], [0.0, 7.708, 4.769], [-3.854, 7.708, 4.769], [-0.018, 1.94, 6.116], [-0.0, 5.805, 6.123], [-7.685, 9.612, 6.132], [-7.714, 13.482, 6.112], [-3.861, 5.783, 6.162], [-3.855, 9.618, 6.138], [-5.777, 13.431, 7.445], [1.909, 1.953, 7.454], [-1.939, 2.031, 7.497], [-5.759, 9.55, 7.528], [-1.9, 5.867, 7.516], [-1.957, 9.58, 7.548], [-9.636, 11.526, 8.738], [1.894, 3.917, 8.771], [-5.777, 11.51, 8.848], [-1.945, 3.974, 8.88], [-5.716, 7.624, 8.932], [-1.942, 7.705, 9.006], [-0.012, 0.013, 10.038], [-7.748, 11.437, 10.122], [-3.83, 11.384, 10.183], [0.001, 4.051, 10.198], [-3.842, 4.368, 10.325], [-3.839, 7.039, 10.391], [0.158, 1.999, 11.33], [-7.833, 13.459, 11.419], [0.68, 6.075, 11.51], [-7.928, 9.533, 11.64], [-4.422, 9.509, 11.63], [-7.504, 7.557, 12.81], [-0.554, 4.783, 12.857], [-1.396, 2.103, 12.942], [-4.016, 7.57, 12.891], [1.706, 2.006, 12.962], [-5.987, 13.35, 13.002], [-3.732, 3.89, 12.967], [-6.085, 9.98, 13.037], [-1.991, 9.286, 12.976], [-7.831, 15.254, 13.45], [-8.24, 11.586, 13.476], [-2.518, 5.753, 13.438], [-2.077, 7.296, 15.054], [-5.745, 8.119, 15.032], [-5.455, 11.749, 15.154], [0.352, 6.042, 15.137], [-4.347, 5.73, 15.134], [0.168, 2.523, 15.277], [-3.637, 9.768, 15.144], [-1.876, 4.272, 15.254], [-7.86, 13.276, 15.406], [2.187, 4.174, 15.48], [-10.079, 11.633, 15.477], [-7.689, 9.944, 15.423], [-1.513, 2.292, 17.427], [-7.262, 7.976, 17.312], [-2.167, 9.369, 17.306], [3.709, 3.647, 17.551], [-4.234, 7.714, 17.225], [1.624, 2.022, 17.489], [0.115, 4.501, 17.368], [-5.625, 10.215, 17.351], [-2.378, 5.782, 17.346], [-8.084, 11.568, 17.474], [-0.188, 7.551, 17.28], [-5.879, 13.312, 17.386], [-4.38, 5.748, 19.429], [-10.048, 11.524, 19.585], [-2.191, 7.422, 19.44], [-7.88, 13.195, 19.58], [0.102, 2.431, 19.573], [-5.635, 8.215, 19.427], [2.124, 4.13, 19.582], [-3.62, 9.92, 19.456], [0.292, 6.118, 19.483], [-5.423, 11.876, 19.515], [-1.868, 4.288, 19.467], [-7.57, 10.05, 19.56], [-1.576, 2.237, 21.632], [-7.248, 8.093, 21.623], [-2.168, 9.462, 21.588], [3.7, 3.633, 21.68], [-4.184, 7.754, 21.562], [1.688, 1.924, 21.664], [0.099, 4.413, 21.593], [-5.585, 10.291, 21.681], [-2.365, 5.803, 21.563], [-8.043, 11.52, 21.724], [-0.22, 7.642, 21.569], [-5.897, 13.363, 21.669], [-4.413, 5.786, 23.719], [-10.086, 11.519, 23.84], [-2.223, 7.434, 23.693], [-7.85, 13.151, 23.871], [0.094, 2.432, 23.702], [-5.599, 8.306, 23.704], [2.189, 4.076, 23.768], [-3.555, 9.986, 23.776], [0.267, 6.07, 23.622], [-5.37, 11.96, 23.826], [-1.952, 4.29, 23.659], [-7.557, 10.169, 23.969]]}, "structure_relaxed_in_r2scan": {"lattice_angstrom": [[3.854, 3.854, 0.0], [-11.561, 11.561, 0.0], [-1.929, 0.275, 39.802]], "species": ["Rh", "Rh", "Rh", "Rh", "Rh", "Sn", "Sn", "Sn", "Rh", "Rh", "Rh", "Sn", "P", "Sn", "Sn", "Sn", "Rh", "Rh", "Rh", "Rh", "Rh", "Rh", "Rh", "Rh", "P", "P", "Rh", "P", "P", "P", "Ga", "Ga", "Ga", "Ga", "Ga", "Ga", "P", "P", "P", "P", "P", "P", "Ga", "Ga", "Ga", "Ga", "Ga", "Ga", "P", "P", "P", "P", "P", "P", "Ga", "Ga", "Ga", "Ga", "Ga", "Ga", "P", "P", "P", "P", "P", "P", "Ga", "Ga", "Ga", "Ga", "Ga", "Ga", "P", "P", "P", "P", "P", "P", "Ga", "Ga", "Ga", "Ga", "Ga", "Ga", "P", "P", "P", "P", "P", "P", "Ga", "Ga", "Ga", "Ga", "Ga", "Ga", "P", "P", "P", "P", "P", "P", "Ga", "Ga", "Ga", "Ga", "Ga", "Ga", "P", "P", "P", "P", "P", "P", "Ga", "Ga", "Ga", "Ga", "Ga", "Ga", "P", "P", "P", "P", "P", "Rh", "Rh", "Rh", "Rh", "Rh", "Rh", "Rh", "Rh", "Sn", "Sn", "Sn", "P", "Rh", "Sn", "Sn", "Sn", "Rh", "Sn", "Rh", "Rh", "Rh", "Rh", "Rh", "Rh", "Rh", "Rh", "Sn", "Sn", "Rh", "Rh", "Rh", "Rh", "Sn", "Sn", "Rh", "Rh", "Rh", "Rh", "Rh", "Rh", "Sn", "Sn", "Rh", "Rh", "Sn", "Sn", "Rh", "Rh", "Rh", "Rh", "Sn", "Sn", "Rh", "Rh", "Rh", "Rh", "Sn", "Sn", "Rh", "Rh", "Rh", "Rh", "Rh", "Rh", "Sn", "Sn", "Rh", "Rh", "Sn", "Sn", "Rh", "Rh"], "cartesian_positions_angstrom": [[-7.876, 13.364, -14.025], [-2.181, 3.479, -14.144], [1.917, 4.176, -14.138], [0.278, 1.937, -14.052], [-2.195, 7.552, -14.036], [-0.511, 5.491, -13.978], [-4.01, 5.359, -13.9], [-9.727, 11.165, -13.823], [-5.234, 7.755, -13.925], [-3.711, 10.039, -13.791], [-7.765, 9.25, -13.764], [-6.117, 11.364, -13.652], [-6.892, 7.692, -12.336], [1.958, 2.322, -12.147], [-1.724, 1.937, -12.11], [-3.596, 8.086, -11.76], [-8.06, 11.65, -11.668], [-11.398, 11.653, -11.661], [-2.473, 5.734, -11.705], [-0.028, 3.945, -11.632], [-0.107, 7.087, -11.666], [-5.472, 5.942, -11.662], [-5.848, 9.569, -11.53], [-5.802, 13.203, -11.594], [-7.676, 13.569, -10.277], [-7.814, 9.849, -10.329], [-7.668, 7.488, -10.312], [-3.938, 4.967, -10.189], [0.046, 1.974, -10.101], [-0.021, 5.543, -10.022], [-5.432, 9.681, -9.05], [-2.146, 9.738, -9.066], [-2.015, 5.727, -8.832], [-9.624, 9.588, -8.792], [-9.556, 13.487, -8.757], [-1.909, 1.907, -8.719], [-5.728, 7.763, -7.599], [-2.037, 7.764, -7.605], [-5.756, 11.501, -7.509], [-9.609, 11.539, -7.472], [-1.966, 3.846, -7.418], [1.957, 3.832, -7.404], [-7.656, 7.721, -6.166], [-7.677, 11.546, -6.119], [-0.097, 7.712, -6.16], [-3.875, 7.702, -6.139], [0.033, -0.001, -6.094], [-0.013, 3.854, -6.1], [-7.708, 9.634, -4.769], [-7.708, 13.488, -4.769], [-3.854, 5.781, -4.769], [-3.854, 9.634, -4.769], [0.0, 1.927, -4.769], [0.0, 5.781, -4.769], [-5.781, 5.781, -3.406], [-5.781, 9.634, -3.406], [1.927, 5.781, -3.406], [-1.927, 5.781, -3.406], [-9.634, 9.634, -3.406], [1.927, 1.927, -3.406], [-5.781, 7.708, -2.044], [-5.781, 11.561, -2.044], [-1.927, 3.854, -2.044], [-1.927, 7.708, -2.044], [-9.634, 11.561, -2.044], [1.927, 3.854, -2.044], [0.0, 7.708, -0.681], [-3.854, 7.708, -0.681], [0.0, 0.0, -0.681], [0.0, 3.854, -0.681], [-3.854, 11.561, -0.681], [-7.708, 11.561, -0.681], [-3.854, 5.781, 0.681], [-3.854, 9.634, 0.681], [0.0, 1.927, 0.681], [0.0, 5.781, 0.681], [-7.708, 9.634, 0.681], [-7.708, 13.488, 0.681], [1.927, 5.781, 2.044], [-1.927, 5.781, 2.044], [-9.634, 9.634, 2.044], [1.927, 1.927, 2.044], [-5.781, 5.781, 2.044], [-5.781, 9.634, 2.044], [-1.927, 3.854, 3.406], [-1.927, 7.708, 3.406], [-9.634, 11.561, 3.406], [1.927, 3.854, 3.406], [-5.781, 7.708, 3.406], [-5.781, 11.561, 3.406], [0.0, 0.0, 4.769], [0.0, 3.854, 4.769], [-3.854, 11.561, 4.769], [-7.708, 11.561, 4.769], [0.0, 7.708, 4.769], [-3.854, 7.708, 4.769], [-0.021, 1.939, 6.121], [0.005, 5.8, 6.125], [-7.68, 9.612, 6.137], [-7.716, 13.484, 6.117], [-3.859, 5.78, 6.161], [-3.848, 9.62, 6.143], [-5.776, 13.427, 7.444], [1.905, 1.958, 7.46], [-1.936, 2.031, 7.506], [-5.754, 9.543, 7.53], [-1.898, 5.858, 7.512], [-1.953, 9.572, 7.551], [-9.637, 11.525, 8.737], [1.886, 3.922, 8.792], [-5.771, 11.506, 8.851], [-1.936, 3.969, 8.891], [-5.706, 7.62, 8.946], [-1.929, 7.687, 9.006], [-0.009, 0.01, 10.041], [-7.747, 11.452, 10.116], [-3.83, 11.418, 10.183], [-0.002, 4.051, 10.233], [-3.831, 4.315, 10.349], [-3.817, 7.08, 10.415], [0.202, 1.983, 11.335], [-7.813, 13.462, 11.434], [0.704, 6.078, 11.568], [-7.914, 9.553, 11.644], [-4.402, 9.526, 11.62], [-7.548, 7.564, 12.811], [-0.629, 4.782, 12.845], [-1.324, 2.122, 12.963], [-3.996, 7.634, 12.926], [1.763, 1.983, 12.982], [-5.963, 13.347, 13.036], [-3.77, 3.909, 13.008], [-6.053, 9.928, 13.063], [-1.965, 9.361, 12.994], [-7.824, 15.262, 13.429], [-8.207, 11.564, 13.476], [-2.556, 5.755, 13.432], [-2.052, 7.295, 15.036], [-5.76, 8.113, 15.073], [-5.492, 11.712, 15.172], [0.351, 5.994, 15.113], [-4.342, 5.773, 15.144], [0.161, 2.516, 15.274], [-3.656, 9.76, 15.139], [-1.9, 4.249, 15.265], [-7.843, 13.27, 15.374], [2.197, 4.137, 15.482], [-10.087, 11.64, 15.472], [-7.728, 9.912, 15.417], [-1.52, 2.25, 17.413], [-7.28, 7.95, 17.313], [-2.147, 9.38, 17.29], [3.722, 3.65, 17.546], [-4.221, 7.746, 17.267], [1.648, 2.027, 17.485], [0.088, 4.487, 17.354], [-5.691, 10.224, 17.373], [-2.373, 5.806, 17.318], [-8.099, 11.569, 17.458], [-0.17, 7.563, 17.25], [-5.892, 13.32, 17.39], [-4.378, 5.782, 19.41], [-10.065, 11.566, 19.589], [-2.141, 7.414, 19.423], [-7.86, 13.191, 19.567], [0.075, 2.445, 19.536], [-5.682, 8.226, 19.428], [2.131, 4.103, 19.584], [-3.627, 9.89, 19.448], [0.299, 6.092, 19.445], [-5.426, 11.854, 19.51], [-1.899, 4.29, 19.447], [-7.62, 10.067, 19.58], [-1.558, 2.228, 21.62], [-7.26, 8.041, 21.602], [-2.136, 9.443, 21.568], [3.721, 3.639, 21.684], [-4.183, 7.764, 21.539], [1.667, 1.989, 21.633], [0.08, 4.437, 21.568], [-5.645, 10.294, 21.679], [-2.358, 5.82, 21.552], [-8.067, 11.576, 21.731], [-0.174, 7.635, 21.531], [-5.876, 13.373, 21.66], [-4.396, 5.805, 23.696], [-10.102, 11.599, 23.819], [-2.168, 7.428, 23.658], [-7.822, 13.175, 23.862], [0.088, 2.447, 23.707], [-5.628, 8.297, 23.674], [2.176, 4.09, 23.75], [-3.57, 9.945, 23.728], [0.276, 6.069, 23.607], [-5.384, 11.922, 23.813], [-1.95, 4.281, 23.646], [-7.592, 10.145, 23.925]]}}, {"contact_face": "(010)", "contact_strains_percent": [4.2, -4.2], "area_angstrom2": 89.1, "formula": "Ga48P55Rh65Sn31", "electron_barrier_eV": 1.4, "hole_barrier_eV": 0.83, "interface_energy_J_per_m2": 0.67, "rough_electron_barriers_at_the_semiconductors_upper_and_lower_faces_from_the_field_in_its_middle_eV": [1.62, 1.19], "k_mesh": [4, 2, 1], "largest_force_eV_per_angstrom": 0.041, "relaxation_settled": true, "thickest_mixed_layer_angstrom": 1.1, "contact_atoms": 96, "contact_atoms_over_3.6_angstrom_from_the_semiconductors": 67, "structure_from_the_learned_potential": {"lattice_angstrom": [[7.707, 0.0, 0.0], [0.0, 11.561, 0.0], [0.758, 0.677, 40.885]], "species": ["Rh", "Rh", "Rh", "Rh", "Sn", "Sn", "Rh", "Rh", "Sn", "Rh", "Sn", "Rh", "Sn", "Sn", "Rh", "Sn", "P", "Rh", "Rh", "Rh", "Rh", "Rh", "Rh", "Rh", "P", "P", "P", "P", "P", "Ga", "Ga", "Ga", "Ga", "Ga", "Ga", "P", "P", "P", "P", "P", "P", "Ga", "Ga", "Ga", "Ga", "Ga", "Ga", "P", "P", "P", "P", "P", "P", "Ga", "Ga", "Ga", "Ga", "Ga", "Ga", "P", "P", "P", "P", "P", "P", "Ga", "Ga", "Ga", "Ga", "Ga", "Ga", "P", "P", "P", "P", "P", "P", "Ga", "Ga", "Ga", "Ga", "Ga", "Ga", "P", "P", "P", "P", "P", "P", "Ga", "Ga", "Ga", "Ga", "Ga", "Ga", "P", "P", "P", "P", "P", "P", "Ga", "Ga", "Ga", "Ga", "Ga", "Ga", "P", "P", "P", "P", "P", "P", "Ga", "Ga", "Ga", "Ga", "Ga", "Ga", "P", "P", "P", "Rh", "Rh", "P", "P", "P", "P", "Rh", "Rh", "Rh", "Rh", "Rh", "Sn", "Sn", "Sn", "Sn", "Rh", "Rh", "Rh", "Rh", "Rh", "Rh", "Sn", "Sn", "Sn", "Sn", "Rh", "Rh", "Rh", "Rh", "Rh", "Rh", "Rh", "Rh", "Rh", "Rh", "Sn", "Sn", "Rh", "Rh", "Sn", "Sn", "Sn", "Sn", "Rh", "Rh", "Rh", "Rh", "Sn", "Sn", "Rh", "Rh", "Rh", "Rh", "Rh", "Rh", "Rh", "Rh", "Rh", "Rh", "Sn", "Sn", "Rh", "Rh", "Sn", "Sn", "Sn", "Sn", "Rh", "Rh", "Rh", "Rh", "Sn", "Sn", "Rh", "Rh", "Rh", "Rh"], "cartesian_positions_angstrom": [[2.47, 5.02, -14.168], [4.619, 7.147, -14.122], [4.868, 1.878, -14.082], [7.62, 2.673, -14.079], [4.738, 10.083, -13.989], [2.321, 1.501, -13.973], [7.268, 8.608, -14.02], [7.167, 11.377, -13.966], [1.971, 7.577, -13.808], [7.29, 5.707, -13.94], [5.017, 4.472, -13.83], [2.011, 10.276, -13.575], [0.979, 4.145, -12.208], [6.26, 1.34, -11.991], [3.668, 8.647, -11.934], [6.085, 7.414, -11.981], [0.586, 10.896, -11.914], [3.846, 0.255, -11.75], [3.58, 3.571, -11.739], [2.506, 6.268, -11.477], [6.158, 10.071, -11.478], [1.359, 1.51, -11.425], [0.892, 8.625, -11.276], [6.532, 5.055, -10.906], [4.183, 5.25, -10.394], [0.534, 6.51, -10.32], [3.957, 10.098, -10.336], [3.593, 1.902, -10.246], [7.294, 2.711, -10.1], [1.89, 9.473, -9.137], [5.97, 9.707, -9.032], [1.652, 1.88, -8.854], [2.217, 5.819, -8.804], [5.506, 1.933, -8.732], [5.808, 5.697, -8.654], [1.812, 11.448, -7.607], [5.881, 7.769, -7.589], [1.878, 3.851, -7.546], [5.762, 11.516, -7.493], [2.102, 7.745, -7.487], [5.694, 3.818, -7.32], [3.77, -0.022, -6.184], [3.747, 3.853, -6.075], [3.974, 7.733, -6.119], [-0.016, -0.005, -6.132], [-0.003, 3.856, -6.102], [0.103, 7.708, -6.164], [3.854, 1.927, -4.769], [3.854, 5.781, -4.769], [3.854, 9.634, -4.769], [0.0, 1.927, -4.769], [0.0, 5.781, -4.769], [0.0, 9.634, -4.769], [5.781, 9.634, -3.406], [5.781, 1.927, -3.406], [5.781, 5.781, -3.406], [1.927, 9.634, -3.406], [1.927, 1.927, -3.406], [1.927, 5.781, -3.406], [5.781, 0.0, -2.044], [5.781, 3.854, -2.044], [5.781, 7.708, -2.044], [1.927, 0.0, -2.044], [1.927, 3.854, -2.044], [1.927, 7.708, -2.044], [0.0, 7.708, -0.681], [0.0, 0.0, -0.681], [0.0, 3.854, -0.681], [3.854, 7.708, -0.681], [3.854, 0.0, -0.681], [3.854, 3.854, -0.681], [0.0, 9.634, 0.681], [0.0, 1.927, 0.681], [0.0, 5.781, 0.681], [3.854, 9.634, 0.681], [3.854, 1.927, 0.681], [3.854, 5.781, 0.681], [1.927, 5.781, 2.044], [1.927, 9.634, 2.044], [1.927, 1.927, 2.044], [5.781, 5.781, 2.044], [5.781, 9.634, 2.044], [5.781, 1.927, 2.044], [1.927, 7.708, 3.406], [1.927, 0.0, 3.406], [1.927, 3.854, 3.406], [5.781, 7.708, 3.406], [5.781, 0.0, 3.406], [5.781, 3.854, 3.406], [3.854, 3.854, 4.769], [3.854, 7.708, 4.769], [3.854, 0.0, 4.769], [7.708, 3.854, 4.769], [7.708, 7.708, 4.769], [7.708, 0.0, 4.769], [3.812, 5.77, 6.144], [3.804, 9.643, 6.139], [3.855, 1.927, 6.123], [7.724, 5.776, 6.131], [7.721, 9.638, 6.13], [7.764, 1.927, 6.106], [5.825, 1.942, 7.411], [5.769, 9.665, 7.436], [5.779, 5.752, 7.446], [1.953, 1.914, 7.538], [1.902, 5.781, 7.581], [1.897, 9.641, 7.582], [5.657, 7.706, 8.71], [5.834, 0.053, 8.764], [5.844, 3.817, 8.808], [1.973, 3.822, 8.941], [1.952, 0.018, 8.973], [1.818, 7.713, 8.991], [7.444, 7.73, 10.186], [3.839, 7.726, 10.237], [3.984, 0.031, 10.22], [3.962, 3.835, 10.246], [0.006, 3.744, 10.266], [7.652, 0.004, 10.285], [4.43, 9.664, 11.466], [4.274, 5.776, 11.51], [4.181, 1.926, 11.626], [6.67, 5.758, 11.737], [6.795, 9.607, 11.877], [7.559, 1.895, 12.014], [1.145, 10.381, 12.327], [0.979, 4.871, 12.372], [6.986, 7.625, 12.81], [3.1, 10.172, 13.331], [2.947, 5.226, 13.381], [5.792, 1.962, 13.368], [0.541, 0.384, 13.8], [0.654, 3.218, 13.861], [2.963, 1.86, 13.87], [5.547, 4.634, 13.955], [5.599, 10.82, 14.006], [3.114, 7.704, 14.077], [0.613, 8.926, 14.092], [0.275, 6.099, 14.203], [4.104, 3.408, 15.834], [4.406, 6.271, 15.916], [4.394, 0.624, 15.924], [4.245, 9.273, 15.97], [6.826, 1.799, 15.957], [6.679, 7.667, 16.054], [1.86, 10.498, 16.007], [1.785, 4.685, 16.032], [6.914, 10.404, 16.205], [1.737, 1.648, 16.217], [6.813, 4.483, 16.243], [1.673, 7.448, 16.272], [2.836, 5.505, 18.272], [2.878, 11.265, 18.271], [5.725, 8.396, 18.341], [5.695, 2.544, 18.189], [0.662, 9.217, 18.273], [0.64, 3.412, 18.251], [3.158, 8.198, 18.257], [3.128, 2.415, 18.252], [0.179, 6.313, 18.272], [0.238, 0.54, 18.259], [5.405, 5.27, 18.258], [5.453, 11.082, 18.239], [1.616, 4.737, 20.416], [1.621, 10.547, 20.431], [4.104, 3.742, 20.385], [4.094, 9.554, 20.414], [4.49, 6.649, 20.415], [4.451, 0.872, 20.384], [6.986, 7.639, 20.475], [6.933, 1.873, 20.386], [1.839, 7.455, 20.401], [1.815, 1.718, 20.405], [6.762, 4.576, 20.363], [6.752, 10.365, 20.408], [2.9, 5.406, 22.559], [2.866, 11.262, 22.607], [5.686, 8.438, 22.564], [5.649, 2.527, 22.558], [0.656, 9.225, 22.61], [0.599, 3.419, 22.568], [3.116, 8.159, 22.552], [3.079, 2.423, 22.573], [0.261, 6.294, 22.613], [0.239, 0.541, 22.514], [5.507, 5.231, 22.508], [5.422, 11.121, 22.536], [1.633, 4.817, 24.779], [1.722, 10.576, 24.848], [4.082, 3.714, 24.748], [4.123, 9.416, 24.81], [4.522, 6.576, 24.525], [4.395, 0.724, 24.88], [6.982, 7.733, 24.722], [6.896, 1.796, 24.693], [1.861, 7.507, 24.73], [1.773, 1.693, 24.685], [6.744, 4.506, 24.692], [6.802, 10.492, 24.61]]}, "structure_relaxed_in_r2scan": {"lattice_angstrom": [[7.707, 0.0, 0.0], [0.0, 11.561, 0.0], [0.751, 0.797, 40.868]], "species": ["Rh", "Rh", "Rh", "Rh", "Sn", "Sn", "Rh", "Rh", "Sn", "Rh", "Sn", "Rh", "Sn", "Sn", "Rh", "Sn", "P", "Rh", "Rh", "Rh", "Rh", "Rh", "Rh", "Rh", "P", "P", "P", "P", "P", "Ga", "Ga", "Ga", "Ga", "Ga", "Ga", "P", "P", "P", "P", "P", "P", "Ga", "Ga", "Ga", "Ga", "Ga", "Ga", "P", "P", "P", "P", "P", "P", "Ga", "Ga", "Ga", "Ga", "Ga", "Ga", "P", "P", "P", "P", "P", "P", "Ga", "Ga", "Ga", "Ga", "Ga", "Ga", "P", "P", "P", "P", "P", "P", "Ga", "Ga", "Ga", "Ga", "Ga", "Ga", "P", "P", "P", "P", "P", "P", "Ga", "Ga", "Ga", "Ga", "Ga", "Ga", "P", "P", "P", "P", "P", "P", "Ga", "Ga", "Ga", "Ga", "Ga", "Ga", "P", "P", "P", "P", "P", "P", "Ga", "Ga", "Ga", "Ga", "Ga", "Ga", "P", "P", "P", "Rh", "Rh", "P", "P", "P", "P", "Rh", "Rh", "Rh", "Rh", "Rh", "Sn", "Sn", "Sn", "Sn", "Rh", "Rh", "Rh", "Rh", "Rh", "Rh", "Sn", "Sn", "Sn", "Sn", "Rh", "Rh", "Rh", "Rh", "Rh", "Rh", "Rh", "Rh", "Rh", "Rh", "Sn", "Sn", "Rh", "Rh", "Sn", "Sn", "Sn", "Sn", "Rh", "Rh", "Rh", "Rh", "Sn", "Sn", "Rh", "Rh", "Rh", "Rh", "Rh", "Rh", "Rh", "Rh", "Rh", "Rh", "Sn", "Sn", "Rh", "Rh", "Sn", "Sn", "Sn", "Sn", "Rh", "Rh", "Rh", "Rh", "Sn", "Sn", "Rh", "Rh", "Rh", "Rh"], "cartesian_positions_angstrom": [[2.455, 5.017, -14.168], [4.656, 7.144, -14.154], [4.887, 1.863, -14.11], [7.663, 2.592, -14.099], [4.736, 9.983, -13.961], [2.348, 1.426, -13.98], [7.301, 8.544, -14.033], [7.131, 11.302, -13.948], [1.987, 7.536, -13.76], [7.258, 5.66, -13.932], [4.987, 4.455, -13.844], [2.008, 10.254, -13.644], [0.943, 4.115, -12.238], [6.282, 1.322, -12.013], [3.657, 8.567, -11.908], [6.094, 7.417, -11.984], [0.628, 10.862, -11.929], [3.852, 0.336, -11.787], [3.55, 3.608, -11.735], [2.35, 6.199, -11.352], [6.144, 10.074, -11.463], [1.334, 1.499, -11.428], [0.906, 8.646, -11.236], [6.48, 5.039, -10.937], [4.164, 5.262, -10.385], [0.384, 6.587, -10.204], [3.946, 10.145, -10.402], [3.66, 1.932, -10.214], [7.33, 2.732, -10.138], [1.914, 9.503, -9.119], [5.967, 9.715, -9.029], [1.688, 1.883, -8.885], [2.196, 5.816, -8.8], [5.561, 1.972, -8.742], [5.832, 5.726, -8.673], [1.823, 11.462, -7.612], [5.858, 7.783, -7.578], [1.885, 3.842, -7.539], [5.765, 11.546, -7.512], [2.086, 7.749, -7.488], [5.709, 3.844, -7.328], [3.78, -0.02, -6.192], [3.756, 3.854, -6.081], [3.96, 7.732, -6.12], [-0.018, -0.008, -6.137], [0.0, 3.856, -6.104], [0.088, 7.711, -6.168], [3.854, 1.927, -4.769], [3.854, 5.781, -4.769], [3.854, 9.634, -4.769], [0.0, 1.927, -4.769], [0.0, 5.781, -4.769], [0.0, 9.634, -4.769], [5.781, 9.634, -3.406], [5.781, 1.927, -3.406], [5.781, 5.781, -3.406], [1.927, 9.634, -3.406], [1.927, 1.927, -3.406], [1.927, 5.781, -3.406], [5.781, 0.0, -2.044], [5.781, 3.854, -2.044], [5.781, 7.708, -2.044], [1.927, 0.0, -2.044], [1.927, 3.854, -2.044], [1.927, 7.708, -2.044], [0.0, 7.708, -0.681], [0.0, 0.0, -0.681], [0.0, 3.854, -0.681], [3.854, 7.708, -0.681], [3.854, 0.0, -0.681], [3.854, 3.854, -0.681], [0.0, 9.634, 0.681], [0.0, 1.927, 0.681], [0.0, 5.781, 0.681], [3.854, 9.634, 0.681], [3.854, 1.927, 0.681], [3.854, 5.781, 0.681], [1.927, 5.781, 2.044], [1.927, 9.634, 2.044], [1.927, 1.927, 2.044], [5.781, 5.781, 2.044], [5.781, 9.634, 2.044], [5.781, 1.927, 2.044], [1.927, 7.708, 3.406], [1.927, 0.0, 3.406], [1.927, 3.854, 3.406], [5.781, 7.708, 3.406], [5.781, 0.0, 3.406], [5.781, 3.854, 3.406], [3.854, 3.854, 4.769], [3.854, 7.708, 4.769], [3.854, 0.0, 4.769], [7.708, 3.854, 4.769], [7.708, 7.708, 4.769], [7.708, 0.0, 4.769], [3.8, 5.772, 6.141], [3.809, 9.643, 6.145], [3.848, 1.922, 6.123], [7.72, 5.776, 6.138], [7.728, 9.637, 6.137], [7.76, 1.926, 6.113], [5.816, 1.922, 7.409], [5.774, 9.661, 7.44], [5.761, 5.742, 7.438], [1.949, 1.916, 7.541], [1.897, 5.782, 7.59], [1.904, 9.627, 7.592], [5.656, 7.7, 8.703], [5.853, 0.042, 8.785], [5.785, 3.801, 8.781], [1.934, 3.82, 8.95], [1.97, 0.018, 8.968], [1.808, 7.704, 9.02], [7.409, 7.696, 10.216], [3.853, 7.703, 10.237], [3.997, 0.017, 10.231], [3.926, 3.819, 10.251], [-0.065, 3.825, 10.237], [7.691, -0.021, 10.295], [4.455, 9.652, 11.472], [4.342, 5.753, 11.499], [4.22, 1.911, 11.641], [6.764, 5.717, 11.823], [6.839, 9.567, 11.92], [7.61, 1.947, 11.952], [1.174, 10.346, 12.342], [1.07, 4.879, 12.449], [6.967, 7.606, 12.894], [3.122, 10.159, 13.342], [3.047, 5.254, 13.408], [5.871, 1.972, 13.356], [0.496, 0.281, 13.825], [0.763, 3.172, 13.839], [2.977, 1.754, 13.838], [5.587, 4.596, 13.975], [5.607, 10.835, 13.969], [3.134, 7.703, 14.079], [0.656, 8.886, 14.132], [0.318, 6.075, 14.264], [4.063, 3.374, 15.784], [4.443, 6.255, 15.928], [4.418, 0.593, 15.899], [4.222, 9.259, 15.973], [6.845, 1.784, 15.955], [6.707, 7.684, 16.086], [1.841, 10.49, 16.039], [1.778, 4.656, 16.072], [6.874, 10.419, 16.195], [1.759, 1.616, 16.225], [6.786, 4.455, 16.273], [1.745, 7.419, 16.296], [2.83, 5.572, 18.285], [2.879, 11.277, 18.295], [5.726, 8.448, 18.356], [5.696, 2.535, 18.172], [0.678, 9.245, 18.266], [0.657, 3.415, 18.248], [3.159, 8.25, 18.295], [3.134, 2.417, 18.242], [0.161, 6.341, 18.25], [0.241, 0.563, 18.272], [5.398, 5.261, 18.274], [5.466, 11.12, 18.248], [1.6, 4.734, 20.391], [1.577, 10.584, 20.424], [4.082, 3.743, 20.369], [4.047, 9.584, 20.44], [4.499, 6.647, 20.415], [4.496, 0.895, 20.364], [6.997, 7.603, 20.45], [6.971, 1.92, 20.366], [1.853, 7.453, 20.428], [1.851, 1.742, 20.426], [6.742, 4.617, 20.398], [6.72, 10.312, 20.42], [2.866, 5.432, 22.536], [2.857, 11.311, 22.584], [5.714, 8.486, 22.512], [5.671, 2.552, 22.524], [0.688, 9.243, 22.604], [0.62, 3.457, 22.569], [3.144, 8.161, 22.567], [3.093, 2.462, 22.59], [0.217, 6.314, 22.628], [0.22, 0.566, 22.479], [5.468, 5.236, 22.539], [5.412, 11.169, 22.522], [1.607, 4.886, 24.767], [1.688, 10.584, 24.805], [4.028, 3.738, 24.73], [4.097, 9.458, 24.775], [4.534, 6.637, 24.515], [4.418, 0.722, 24.892], [6.989, 7.782, 24.683], [6.896, 1.789, 24.675], [1.869, 7.552, 24.751], [1.779, 1.677, 24.678], [6.719, 4.471, 24.7], [6.765, 10.516, 24.587]]}}], "notes_on_the_results": {"notes": ["in cells 2 and 3 the two interfaces together are rich in the semiconductor's anions, as the search could choose among a face's endings and add atoms; a real contact with fewer to draw on could have another barrier", "in 2 of its 3 cells the two crystals have mixed, so the interface isn't abrupt: the barrier there is that of the mixed layer found, and not of the contact's own crystal and face, and the interface energy includes the heat of that reaction, as far as this thin cell and short search let it go", "the search could add or remove atoms at the chemical potentials given, as if from a reservoir, and the interface energy includes what that gained; had the two crystals been their only source, with pure elements left over, the same cells would give 0.89 J/m², or less if those elements reacted in turn"]}, "run_times": ["structure search with the learned potential PET-MAD, 3 runs (182 to 199 atoms): 715 to 1,291 s each on 16 vCPUs (AMD EPYC).", "r²SCAN relaxation in our DFT code, 2 runs (182 to 199 atoms): 394 to 481 s each on 16 vCPUs (AMD EPYC).", "r²SCAN single point in our DFT code (182 atoms): 381 s on 60 vCPUs (AMD EPYC).", "r²SCAN relaxation in our DFT code (197 atoms): 321 s on 60 vCPUs (AMD EPYC).", "r²SCAN single point in our DFT code, 2 runs (197 to 199 atoms): 141 to 198 s each on 60 vCPUs (AMD EPYC)."]}